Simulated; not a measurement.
{"formula": "CaAl2O4", "space_group": "P6_3", "property": "surface energy and band edges", "of": {"face": "(1 0 -1 1)", "terminations": ["O, with Al at 0.33 Å, Ca at 0.42 Å, AlO2 (out of AlO3) at 0.52 Å and 2 O at 0.80 Å beneath it as cut", "O (out of AlO3), with O at 0.36 Å and Al at 0.92 Å beneath it as cut"]}, "method": {"name": "r²SCAN on a slab", "program": "dft"}, "notes": ["The cut isn't flat, but goes round some atoms.", "The slab's two sides differ, so its energy and stress are their means, and any pair of numbers is in the order of the terminations.", "The slab is bare and stoichiometric. A learned potential (PET-OMat) chose its cut.", "The remaining notes are on the crystal's structure and ground state.", "A real form can lie above another if it is made at high pressure or temperature. DFT can also misrank two forms, as r²SCAN puts rutile above anatase, and hcp Co above bcc.", "The gap in r²SCAN is typically 20 to 30% too narrow, by our tests."], "caution": "Some of these results are doubtful; see the notes after them.", "values": {"mean_surface_energy_J_per_m2": null, "ionisation_energy_eV": null, "electron_affinity_eV": null}, "structure": {"cell": {"a": 8.745, "c": 8.094}, "sites": [["Ca", "2a", 0, 0, 0], ["Ca", "2b", "1/3", "2/3", 0.0031], ["Ca", "2b", "1/3", "2/3", 0.5708], ["Al", "6c", 0.0207, 0.3392, 0.705], ["Al", "6c", 0.0278, 0.3419, 0.3118], ["O", "6c", 0.0984, 0.553, 0.787], ["O", "6c", 0.111, 0.2244, 0.8033], ["O", "6c", 0.1216, 0.3837, 0.5092], ["O", "6c", 0.2081, 0.7909, 0.1768]], "relaxed_in": "r²SCAN", "starting_structure": "a calculated one from the Materials Project", "slab": {"atoms": 126, "thickness_A": 16.6, "surface_cell": {"a": 8.74, "b": 11.92, "gamma": 68.5}}}, "ground_state": {"method": "r²SCAN", "program": "dft", "energy_above_hull_meV_per_atom": 20, "magnetic_order": "none"}, "notes_on_the_results": {"notes": ["As cut, the slab has an electric field inside, from a polar cut or from charge that passes between its sides, and it wasn't relaxed. Another termination of this face needn't have one. Such a field tilts a slab's levels, and makes its energy depend on its thickness. So its figures are unreliable, and none is given as a value.", "The cut breaks 7.2 Al–O (1.75 to 1.77 Å) and 7.2 Ca–O (2.33 to 2.50 Å) bonds per nm², besides 4.1 Ca–O (2.97 to 2.99 Å) contacts, for the two new faces together.", "The remaining notes are on the crystal's structure and ground state.", "The crystal lies 20 meV per atom above another structure of this formula, one from the Materials Project in space group P2_1/m."], "on_the_method": {"known_error": "None applies, since it gives no value."}}, "run_times": {"this_property": ["The learned potential PET-OMat, first guess at the structure, which DFT may not use (42 atoms): 9 s on 4 vCPUs (Intel Xeon).", "The learned potential PET-OMat, screening and relaxations of candidate slabs, 5 runs: from 2.5 min (at most 128 atoms, 1 face) to 14 min (at most 200 atoms, 5 faces) on 16 vCPUs, summing to 39 min.", "r²SCAN single point, 21 runs: from 28 s (126 atoms, 2 k-points, cell with vacuum) to 11 min (126 atoms, 35 k-points, cell with vacuum) on 16 vCPUs (AMD EPYC), summing to 58 min.", "r²SCAN single point, 4 runs (42 atoms): from 26 s (3×3×3 k-mesh) to 63 s (30 k-points) on 4 vCPUs (AMD EPYC), summing to 2.9 min.", "r²SCAN relaxation in a fixed cell, 6 runs (4 k-points, cell with vacuum): from 29 s (84 atoms, 5 steps) to 4.4 min (210 atoms, 9 steps) on 16 vCPUs (AMD EPYC), summing to 10 min.", "r²SCAN single point with band energies, 3 runs (cell with vacuum): from 2.5 min (126 atoms, 9 k-points, bands at 16 k-points) to 9.7 min (210 atoms, 6 k-points, bands at 17 k-points) on 16 vCPUs (AMD EPYC), summing to 18 min.", "r²SCAN single point with band energies (42 atoms, 3×3×3 k-mesh, bands at 1 k-point): 32 s on 4 vCPUs (AMD EPYC).", "HSE06 single point (42 atoms, 3×3×3 k-mesh): 38 s on 16 vCPUs (AMD EPYC).", "HSE06 single point (126 atoms, 2 k-points, cell with vacuum): 2.0 h on 16 vCPUs (AMD EPYC).", "Together these used 66 vCPU-hours.", "These runs were for 7 cuts of its faces together."]}}